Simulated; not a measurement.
{"formula": "Mn3N2", "space_group": "I4/mmm", "property": "magnetic moments under pressure", "method": {"name": "r²SCAN, from cells of slightly less and more volume with the shape and atoms relaxed, at 0 K", "program": "dft", "known_error": "In our tests of r²SCAN on three strongly magnetic metals, the net moment's fall with pressure was within 12% of the measured one in two of them, but three times too small in YFe₂, and in 29 crystals whose d ln m/d ln V was 1 or more, another meta-GGA found no magnetic order in half, and typically differed by a factor of two in the rest."}, "notes": ["r²SCAN can give V, Cr or Mn moments that are too large, or that the real metal lacks, and may then make it far too soft. In one test, on ten metals in which a third or more of the atoms were of those elements and had at least 1 μB, three bulk moduli were 24 to 43% below the measured ones, and the rest within 18%.", "The remaining notes are on the crystal's structure and ground state.", "r²SCAN can give a metal moments that are too large, or that the real one lacks, and can choose the wrong order.", "r²SCAN's large moments on Mn made several metals' volumes over 5% too large in our tests."], "caution": "Some of these results are doubtful; see the notes after them.", "structure": {"cell": {"a": 2.961, "c": 12.063}, "sites": [["Mn", "2a", 0, 0, 0], ["Mn", "4e", 0, 0, 0.3336], ["N", "4e", 0, 0, 0.1603]], "relaxed_in": "r²SCAN", "starting_structure": "a calculated one from the Materials Project"}, "values": {"log_moment_slope_with_log_volume": 0.65, "hydrostatic_bulk_modulus_GPa": 147}, "ground_state": {"method": "r²SCAN", "program": "dft", "energy_above_hull_meV_per_atom": 0, "magnetic_order": "antiferromagnetic"}, "notes_on_the_results": {"notes": ["With 2% less and more volume (steps of 0.02 in ln V), and the shape and atoms relaxed, in the same magnetic order, the pressure changes by +3.13 and −2.74 GPa, which is a bulk modulus of 147 GPa. Each 1% of volume changes a by 0.35% and c by 0.29%.", "The integral of the spin density's size, which is 2.34 μB per atom, changes by −1.27% when squeezed and by +1.33% when stretched, so d ln m/d ln V is 0.65.", "Its elastic constants give a hydrostatic bulk modulus of 137 GPa instead, so the modulus and any slopes are rough."]}, "run_times": {"this_property": ["r²SCAN relaxation in a fixed cell, 5 runs (10 atoms, 864 k-points, spin-polarised): from 10 s (1 step) to 59 s (4 steps) on 16 vCPUs, summing to 3.2 min."]}}